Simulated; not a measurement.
{"material": "amorphous Si₇₅Al₂₅ oxynitride with 47% N", "nominal_atomic_percent": {"Al": 9.93, "N": 28.34, "O": 31.95, "Si": 29.78}, "how_its_cells_were_made": "The learned potential PET-MAD-S 1.6 cooled 6 melts of about 98 atoms (starting temperature 3800 to 4300 K) at 84 to 95 K/ps, with its pressure corrected to DFT's, to 45% of their starting temperature, and then to 300 K in a few ps. VASP, in r²SCAN+rVV10 without spin, then relaxed each glass's atoms and volume at 0 K. Springs kept the hot anions from pairing. So fast a quench leaves more disorder than a real glass has, and the composition may really crystallise or unmix.", "cell": "Number 1 of 6. One cell's values scatter about the glass's.", "atoms_in_the_cell": {"Al": 10, "N": 28, "O": 31, "Si": 29}, "structure": {"method": "A learned potential's quench, last relaxed in r²SCAN+rVV10 by our DFT code.", "cubic_cell_side_angstrom": 10.437, "positions_angstrom": {"Al": [[3.94, 6.35, 6.46], [4.82, 3.76, 8.45], [9.32, 8.37, 7.17], [1.75, 7.43, 8.65], [0.89, 5.91, 6.81], [4.99, 0.63, 4.08], [7.34, 9.61, 2.41], [1.95, 8.94, 6.46], [0.63, 1.26, 9.81], [3.66, 0.71, 8.69]], "N": [[8.49, 7.67, 5.63], [4.54, 3.22, 0.43], [0.69, 0.04, 3.68], [6.24, 4.47, 9.44], [1.24, 0.28, 6.26], [9.09, 0.91, 9.7], [0.59, 7.78, 7.22], [3.21, 7.78, 7.58], [8.48, 6.62, 2.77], [7.72, 3.3, 6.34], [4.52, 10.12, 7.37], [8.95, 2.98, 1.03], [7.85, 6.61, 10.22], [8.92, 4.31, 8.84], [3.28, 1.36, 4.38], [8.15, 8.75, 8.6], [6.96, 4.52, 1.99], [6.04, 1.27, 5.49], [0.53, 7.46, 4.07], [2.36, 5.86, 5.7], [6.8, 5.6, 4.85], [4.51, 0.26, 10.32], [5.49, 7.52, 6.42], [6.66, 1.99, 0.62], [5.48, 8.21, 9.27], [0.73, 3.15, 9.8], [9.01, 1.06, 5.0], [8.5, 0.58, 2.14]], "O": [[3.7, 3.89, 2.83], [7.04, 0.75, 7.93], [4.26, 8.39, 1.39], [0.71, 0.08, 0.67], [3.16, 6.71, 3.24], [3.15, 4.07, 8.55], [2.31, 4.85, 0.52], [6.77, 9.04, 0.73], [1.23, 4.93, 3.43], [9.97, 5.36, 0.7], [7.28, 2.61, 3.64], [5.1, 4.63, 6.79], [9.54, 3.65, 3.43], [4.53, 5.79, 1.2], [4.81, 2.05, 8.01], [9.92, 8.07, 0.97], [1.76, 8.27, 10.08], [10.05, 4.82, 6.43], [2.58, 8.93, 4.79], [2.0, 0.87, 8.85], [8.8, 9.09, 3.49], [1.81, 8.67, 2.12], [5.83, 7.02, 2.93], [1.64, 2.54, 2.46], [9.97, 2.27, 7.28], [7.34, 5.8, 7.33], [0.97, 2.53, 4.86], [9.4, 10.21, 7.26], [5.91, 9.88, 3.27], [4.44, 1.45, 2.32], [1.28, 5.68, 8.63]], "Si": [[8.33, 1.44, 0.68], [7.55, 2.0, 5.14], [4.37, 7.02, 2.23], [9.09, 6.66, 1.07], [5.02, 1.58, 0.77], [9.45, 0.25, 3.52], [1.42, 8.92, 3.65], [1.88, 4.34, 9.46], [9.77, 3.93, 10.32], [3.66, 4.43, 1.27], [6.26, 3.71, 0.54], [5.04, 9.14, 0.22], [1.86, 6.23, 4.14], [9.25, 7.56, 4.05], [6.64, 4.59, 6.21], [8.34, 0.02, 8.53], [7.14, 8.09, 9.74], [3.19, 2.34, 3.02], [1.69, 1.01, 4.81], [4.77, 8.48, 7.68], [9.21, 3.7, 7.23], [8.22, 3.4, 2.53], [7.0, 6.98, 5.93], [7.59, 5.35, 9.02], [0.7, 3.44, 3.53], [6.95, 5.86, 3.11], [10.13, 0.95, 6.37], [0.91, 8.95, 0.81], [5.66, 0.91, 7.09]]}}, "density": {"method": "The volume that VASP's r²SCAN+rVV10 gave after the learned potential's quench.", "known_error": "It was 4% from the measured density (root mean square) in 45 oxide glasses and dense films.", "g_per_cm3": 2.88}, "thermal_conductivity": {"method": "Calculated by the harmonic theory of Allen and Feldman, in r²SCAN+rVV10 without spin, by our plane-wave PAW DFT code. That relaxed the cell's atoms again at its volume, to 0.003 eV/Å, and found its force constants by perturbation theory, at 500 eV and Γ. They were interpolated to 4×4×4 wavevectors, with the long-ranged forces of the Born charges. A mode's diffusivity sums its couplings to the others by the heat flux, and we gave that sum's delta function a Gaussian's standard deviation of 1.7 meV, which is four spacings of the lower half of the modes. The modes have Bose–Einstein statistics, and the structure is frozen at every temperature. Anharmonicity, the long free paths of sound waves, any electrons' heat and a film's interfaces are left out.", "known_error": "It usually reads low, and it failed its check on films. For about 55 bulk oxide glasses at room temperature, it gave a median 0.8 of the measured value, and 0.65 to 1.1 for eight in ten. About a quarter of those were measured as diffusivities, which we multiplied by our own heat capacities. For 19 oxide and nitride films the median was 0.8 too, but that range was 0.5 to 1.6, and it predicted the changes between one laboratory's films no better than assuming none. In–Zn and In–Ga–Zn oxides read 0.45 to 0.75, and no oxide of Hf or Zr could be checked. Other temperatures are nearly unchecked, and the cold values can be much lower still, as Si₃N₄'s was at 100 K.", "cautions": ["Some of these results are doubtful; see the notes after them."], "at_300_k_w_per_m_k": 1.23, "along_x_y_and_z_at_300_k_w_per_m_k": [1.25, 1.22, 1.23], "by_temperature_w_per_m_k": {"100 K": 0.489, "150 K": 0.762, "200 K": 0.967, "250 K": 1.12, "300 K": 1.23, "400 K": 1.39, "500 K": 1.49, "600 K": 1.55}, "notes_on_the_results": {"cautions": ["In this cell, halving or doubling the Gaussian changes the value at 100 K by 14%."]}}, "dielectric_response": {"method": "Perturbation theory in r²SCAN+rVV10 by our DFT code, on a shifted 2×2×2 mesh, with the ions' part from the harmonic modes at Γ. One soft mode can dominate that part in a cell.", "known_error": "These weren't themselves checked against measurements. In 356 oxide cells both constants were a median 2% above those of a method in VASP, whose static constant erred by about 25% against measured oxides. That one was 1.6 to 1.8 times too high for five of nine films with much La or Zr, and only 0.4 to 0.6 of the four highest measured constants, those of Nb₂O₅, SrTa₂O₆, LaLuO₃ and a bismuth borate.", "electronic_dielectric_constant": 3.23, "static_dielectric_constant": 7.11, "mean_born_charges_e": {"Al": 2.75, "N": -2.25, "O": -1.9, "Si": 3.25}}, "run_times": ["r²SCAN+rVV10 relaxation, perturbation theory with a field and Allen–Feldman sums in our DFT code (98 atoms): 388 s on 16 vCPUs (AMD EPYC)."]}